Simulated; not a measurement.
{"series": "Core levels of the products of the adsorption of TiCl4 on the metals, nitrides and oxides that meet in selective deposition", "what_changes": "the surface", "about": "These values are gathered from the members' own records, and the series may have further members that aren't given here. A pair of members is compared in the methods that have both. The methods disagree on it if two put it in opposite orders, each by more than any stated margin, and it's otherwise too close to tell if one is within that margin. Signs are counted likewise. A percentage is null where the mean size is within the margin. Agreement between methods doesn't show that they're right.", "quantities": [{"quantity": "Ti 2p3/2 binding energy from the Fermi level, in eV", "methods_and_checks": ["Plane-wave PAW DFT in VASP 6.6.1, as the difference of total energies with and without a core hole, corrected on a surface for the hole's periodic images. Each functional takes the same structure, which r²SCAN+rVV10 in our DFT code relaxed, mostly from a learned potential's proposal. Each element's binding energies are tied to one measured line, so the functionals' agreement on their size shows little, and it's their changes between members that test them. The runs have a frozen core, and on our test molecules r²SCAN's 2p shifts of Al, Si, P and S were on average 6 to 7% larger than all-electron PySCF's, by up to 0.6 eV, and some metals' were off by as large a share or more. A small shift whose initial- and final-state parts nearly cancel can be off by a larger one. A member with unlike atoms of an element gives the sort that its note names. Unless the quantity names an element, that atom can be of another element from one member to the next, as the one that binds comes first. Outside metals each face has its own zero, its vacuum level, so a change of binding energy between faces includes that of their potentials, and spectra wouldn't show it as it stands. Members can differ in their site and coverage, and their own records have the known errors."], "members": [{"member": "Ru(0001), with a quarter layer of O in hcp hollows (2×2)", "note": "2p3/2 of Ti in Cl3Ti, bonded to 3 Cl, and to 2 O and Ru of the surface; its own record has a doubt; its sort is unchecked against measurements. The runs have no spin, and for such a Ti cases with and without spin compare poorly.", "RPBE": 455.46, "PBEsol": 455.4}, {"member": "bare Mo(110)", "note": "2p3/2 of Ti in Cl2Ti, bonded to 2 Cl, and to 4 Mo of the surface; its own record has a doubt; its sort is unchecked against measurements. The runs have no spin, and for such a Ti cases with and without spin compare poorly.", "RPBE": 454.15, "PBEsol": 454.15}, {"member": "Mo(110), with half a layer of O in threefold hollows (2×1)", "note": "2p3/2 of Ti in Cl2Ti, bonded to 2 Cl, and to 2 O and Mo of the surface; its own record has a doubt; its sort is unchecked against measurements. The runs have no spin, and for such a Ti cases with and without spin compare poorly.", "RPBE": 455.48, "PBEsol": 455.44}, {"member": "bare W(110)", "note": "2p3/2 of Ti in Cl2Ti, bonded to 2 Cl, and to 4 W of the surface; its own record has a doubt; its sort is unchecked against measurements. The runs have no spin, and for such a Ti cases with and without spin compare poorly.", "RPBE": 454.12, "PBEsol": 454.12}]}, {"quantity": "shift from free TiCl4's Ti bonded to 4 Cl, in eV", "methods_and_checks": ["Plane-wave PAW DFT in VASP 6.6.1, as the difference of total energies with and without a core hole, corrected on a surface for the hole's periodic images. Each functional takes the same structure, which r²SCAN+rVV10 in our DFT code relaxed, mostly from a learned potential's proposal. Each element's binding energies are tied to one measured line, so the functionals' agreement on their size shows little, and it's their changes between members that test them. The runs have a frozen core, and on our test molecules r²SCAN's 2p shifts of Al, Si, P and S were on average 6 to 7% larger than all-electron PySCF's, by up to 0.6 eV, and some metals' were off by as large a share or more. A small shift whose initial- and final-state parts nearly cancel can be off by a larger one. A member with unlike atoms of an element gives the sort that its note names. Unless the quantity names an element, that atom can be of another element from one member to the next, as the one that binds comes first. Outside metals each face has its own zero, its vacuum level, so a change of binding energy between faces includes that of their potentials, and spectra wouldn't show it as it stands. Members can differ in their site and coverage, and their own records have the known errors."], "members": [{"member": "Ru(0001), with a quarter layer of O in hcp hollows (2×2)", "note": "2p3/2 of Ti in Cl3Ti, bonded to 3 Cl, and to 2 O and Ru of the surface; counted from free TiCl4's Ti bonded to 4 Cl; its own record has a doubt; its sort is unchecked against measurements. The runs have no spin, and for such a Ti cases with and without spin compare poorly.", "RPBE": -4.12, "PBEsol": -3.85}, {"member": "bare Mo(110)", "note": "2p3/2 of Ti in Cl2Ti, bonded to 2 Cl, and to 4 Mo of the surface; counted from free TiCl4's Ti bonded to 4 Cl; its own record has a doubt; its sort is unchecked against measurements. The runs have no spin, and for such a Ti cases with and without spin compare poorly.", "RPBE": -6.0, "PBEsol": -5.66}, {"member": "Mo(110), with half a layer of O in threefold hollows (2×1)", "note": "2p3/2 of Ti in Cl2Ti, bonded to 2 Cl, and to 2 O and Mo of the surface; counted from free TiCl4's Ti bonded to 4 Cl; its own record has a doubt; its sort is unchecked against measurements. The runs have no spin, and for such a Ti cases with and without spin compare poorly.", "RPBE": -4.22, "PBEsol": -3.96}, {"member": "bare W(110)", "note": "2p3/2 of Ti in Cl2Ti, bonded to 2 Cl, and to 4 W of the surface; counted from free TiCl4's Ti bonded to 4 Cl; its own record has a doubt; its sort is unchecked against measurements. The runs have no spin, and for such a Ti cases with and without spin compare poorly.", "RPBE": -5.79, "PBEsol": -5.52}]}, {"quantity": "Cl 2p3/2 binding energy from the Fermi level, in eV", "methods_and_checks": ["Plane-wave PAW DFT in VASP 6.6.1, as the difference of total energies with and without a core hole, corrected on a surface for the hole's periodic images. Each functional takes the same structure, which r²SCAN+rVV10 in our DFT code relaxed, mostly from a learned potential's proposal. Each element's binding energies are tied to one measured line, so the functionals' agreement on their size shows little, and it's their changes between members that test them. The runs have a frozen core, and on our test molecules r²SCAN's 2p shifts of Al, Si, P and S were on average 6 to 7% larger than all-electron PySCF's, by up to 0.6 eV, and some metals' were off by as large a share or more. A small shift whose initial- and final-state parts nearly cancel can be off by a larger one. A member with unlike atoms of an element gives the sort that its note names. Unless the quantity names an element, that atom can be of another element from one member to the next, as the one that binds comes first. Outside metals each face has its own zero, its vacuum level, so a change of binding energy between faces includes that of their potentials, and spectra wouldn't show it as it stands. Members can differ in their site and coverage, and their own records have the known errors."], "members": [{"member": "Ru(0001), with a quarter layer of O in hcp hollows (2×2)", "note": "2p3/2 of Cl, bonded to 3 Ru of the surface; its sort is unchecked against measurements", "r²SCAN": 198.76, "RPBE": 198.84, "PBEsol": 198.89}, {"member": "bare Mo(110)", "note": "2p3/2 of Cl, bonded to 3 Mo of the surface; its sort is unchecked against measurements", "r²SCAN": 199.48, "RPBE": 199.49, "PBEsol": 199.52}, {"member": "Mo(110), with half a layer of O in threefold hollows (2×1)", "note": "2p3/2 of Cl, bonded to 3 Mo of the surface; its sort is unchecked against measurements", "r²SCAN": 198.9, "RPBE": 198.95, "PBEsol": 199.01}, {"member": "bare W(110)", "note": "2p3/2 of Cl, bonded to 3 W of the surface; its sort is unchecked against measurements", "r²SCAN": 199.62, "RPBE": 199.64, "PBEsol": 199.67}], "agreement": {"margin": 0.1, "all methods": {"on_each_member's_sign": {"agree": 4, "disagree": 0}, "on_each_pair's_order": {"agree": 6, "disagree": 0}}, "RPBE against r²SCAN": {"on_each_member's_sign": {"agree": 4, "disagree": 0}, "on_each_pair's_order": {"agree": 6, "disagree": 0}, "mean_difference": 0.04, "mean_absolute_difference_as_percent_of_the_mean_size": 0.0, "mean_absolute_difference_in_changes_between_members_as_percent_of_their_mean_size": 7.6}, "PBEsol against r²SCAN": {"on_each_member's_sign": {"agree": 4, "disagree": 0}, "on_each_pair's_order": {"agree": 6, "disagree": 0}, "mean_difference": 0.0825, "mean_absolute_difference_as_percent_of_the_mean_size": 0.0, "mean_absolute_difference_in_changes_between_members_as_percent_of_their_mean_size": 10.4}}}, {"quantity": "shift from free TiCl4's Cl bonded to Ti, in eV", "methods_and_checks": ["Plane-wave PAW DFT in VASP 6.6.1, as the difference of total energies with and without a core hole, corrected on a surface for the hole's periodic images. Each functional takes the same structure, which r²SCAN+rVV10 in our DFT code relaxed, mostly from a learned potential's proposal. Each element's binding energies are tied to one measured line, so the functionals' agreement on their size shows little, and it's their changes between members that test them. The runs have a frozen core, and on our test molecules r²SCAN's 2p shifts of Al, Si, P and S were on average 6 to 7% larger than all-electron PySCF's, by up to 0.6 eV, and some metals' were off by as large a share or more. A small shift whose initial- and final-state parts nearly cancel can be off by a larger one. A member with unlike atoms of an element gives the sort that its note names. Unless the quantity names an element, that atom can be of another element from one member to the next, as the one that binds comes first. Outside metals each face has its own zero, its vacuum level, so a change of binding energy between faces includes that of their potentials, and spectra wouldn't show it as it stands. Members can differ in their site and coverage, and their own records have the known errors."], "members": [{"member": "Ru(0001), with a quarter layer of O in hcp hollows (2×2)", "note": "2p3/2 of Cl, bonded to 3 Ru of the surface; counted from free TiCl4's Cl bonded to Ti; its sort is unchecked against measurements", "r²SCAN": -2.06, "RPBE": -2.05, "PBEsol": -1.84}, {"member": "bare Mo(110)", "note": "2p3/2 of Cl, bonded to 3 Mo of the surface; counted from free TiCl4's Cl bonded to Ti; its sort is unchecked against measurements", "r²SCAN": -1.91, "RPBE": -1.98, "PBEsol": -1.77}, {"member": "Mo(110), with half a layer of O in threefold hollows (2×1)", "note": "2p3/2 of Cl, bonded to 3 Mo of the surface; counted from free TiCl4's Cl bonded to Ti; its sort is unchecked against measurements", "r²SCAN": -2.03, "RPBE": -2.07, "PBEsol": -1.87}, {"member": "bare W(110)", "note": "2p3/2 of Cl, bonded to 3 W of the surface; counted from free TiCl4's Cl bonded to Ti; its sort is unchecked against measurements", "r²SCAN": -1.49, "RPBE": -1.59, "PBEsol": -1.45}], "agreement": {"margin": 0.1, "all methods": {"on_each_member's_sign": {"agree": 4, "disagree": 0}, "on_each_pair's_order": {"agree": 3, "disagree": 0, "too_close_to_tell": 3}}, "RPBE against r²SCAN": {"on_each_member's_sign": {"agree": 4, "disagree": 0}, "on_each_pair's_order": {"agree": 3, "disagree": 0, "too_close_to_tell": 3}, "mean_difference": -0.05, "mean_absolute_difference_as_percent_of_the_mean_size": 2.9, "mean_absolute_difference_in_changes_between_members_as_percent_of_their_mean_size": 19.7}, "PBEsol against r²SCAN": {"on_each_member's_sign": {"agree": 4, "disagree": 0}, "on_each_pair's_order": {"agree": 3, "disagree": 0, "too_close_to_tell": 3}, "mean_difference": 0.14, "mean_absolute_difference_as_percent_of_the_mean_size": 7.5, "mean_absolute_difference_in_changes_between_members_as_percent_of_their_mean_size": 30.6}}}, {"quantity": "shift from the substrate's own line, of a surface atom that the species has changed, in eV", "methods_and_checks": ["Plane-wave PAW DFT in VASP 6.6.1, as the difference of total energies with and without a core hole, corrected on a surface for the hole's periodic images. Each functional takes the same structure, which r²SCAN+rVV10 in our DFT code relaxed, mostly from a learned potential's proposal. Each element's binding energies are tied to one measured line, so the functionals' agreement on their size shows little, and it's their changes between members that test them. The runs have a frozen core, and on our test molecules r²SCAN's 2p shifts of Al, Si, P and S were on average 6 to 7% larger than all-electron PySCF's, by up to 0.6 eV, and some metals' were off by as large a share or more. A small shift whose initial- and final-state parts nearly cancel can be off by a larger one. A member with unlike atoms of an element gives the sort that its note names. Unless the quantity names an element, that atom can be of another element from one member to the next, as the one that binds comes first. Outside metals each face has its own zero, its vacuum level, so a change of binding energy between faces includes that of their potentials, and spectra wouldn't show it as it stands. Members can differ in their site and coverage, and their own records have the known errors."], "members": [{"member": "Ru(0001), with a quarter layer of O in hcp hollows (2×2)", "note": "3d5/2 of surface Ru bonded to 9 Ru, and to Cl of the species; its sort is unchecked against measurements", "r²SCAN": -0.27, "RPBE": -0.25, "PBEsol": -0.22}, {"member": "bare Mo(110)", "note": "3d5/2 of surface Mo bonded to 10 Mo, and to Cl of the species; its sort is unchecked against measurements", "r²SCAN": -0.17, "RPBE": -0.18, "PBEsol": -0.17}, {"member": "Mo(110), with half a layer of O in threefold hollows (2×1)", "note": "3d5/2 of surface Mo bonded to O and 10 Mo, and to Cl of the species; its sort is unchecked against measurements", "r²SCAN": 0.25, "RPBE": 0.22, "PBEsol": 0.22}, {"member": "bare W(110)", "note": "4f7/2 of surface W bonded to 10 W, and to Cl of the species; its sort is unchecked against measurements", "r²SCAN": -0.19, "RPBE": -0.18, "PBEsol": -0.16}], "agreement": {"margin": 0.1, "all methods": {"on_each_member's_sign": {"agree": 4, "disagree": 0}, "on_each_pair's_order": {"agree": 3, "disagree": 0, "too_close_to_tell": 3}}, "RPBE against r²SCAN": {"on_each_member's_sign": {"agree": 4, "disagree": 0}, "on_each_pair's_order": {"agree": 3, "disagree": 0, "too_close_to_tell": 3}, "mean_difference": -0.0025, "mean_absolute_difference_as_percent_of_the_mean_size": 8.0, "mean_absolute_difference_in_changes_between_members_as_percent_of_their_mean_size": 10.8}, "PBEsol against r²SCAN": {"on_each_member's_sign": {"agree": 4, "disagree": 0}, "on_each_pair's_order": {"agree": 3, "disagree": 0, "too_close_to_tell": 3}, "mean_difference": 0.0125, "mean_absolute_difference_as_percent_of_the_mean_size": 12.5, "mean_absolute_difference_in_changes_between_members_as_percent_of_their_mean_size": 17.1}}}]}